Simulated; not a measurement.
{"formula": "SiC", "space_group": "P6_3mc", "property": "point defect", "of": {"defect": "B on Si's site", "site": ["Si", "2b", "1/3", "2/3", 0.0625]}, "method": {"name": "DD-RSH-CAM supercell at one k-point, with the atoms held where r²SCAN left them after a search in PBEsol, and corrected for its size", "program": "VASP 6.6.1, with our DFT code for the band gap and the permittivities, and pydefect 0.10.1 for the correction", "known_error": "Four deep acceptors' levels were 0.4 to 1.2 eV deeper than measured."}, "notes": ["The exact exchange is cut off at 8.9 Å, the radius of a sphere of the supercell's volume, but the nearest images lie only 9.2 Å apart. A bond's or an ion's electrons spread over an Å or two, so they partly exchange with their own copies, which lowers the valence band, and can put a level in DD-RSH-CAM too high in the gap by perhaps 0.2 eV.", "The remaining notes are on the crystal's structure and ground state.", "The gap in r²SCAN is typically 20 to 30% too narrow, by our tests."], "caution": "Some of these results are doubtful; see the notes after them.", "structure": {"cell": {"a": 3.078, "c": 40.289}, "sites": [["Si", "2a", 0, 0, 0], ["Si", "2a", 0, 0, 0.125], ["Si", "2a", 0, 0, 0.2501], ["Si", "2b", "1/3", "2/3", 0.0625], ["Si", "2b", "1/3", "2/3", 0.3125], ["Si", "2b", "1/3", "2/3", 0.4376], ["Si", "2b", "1/3", "2/3", 0.6876], ["Si", "2b", "1/3", "2/3", 0.8751], ["C", "2a", 0, 0, 0.0469], ["C", "2a", 0, 0, 0.1719], ["C", "2a", 0, 0, 0.297], ["C", "2b", "1/3", "2/3", 0.1095], ["C", "2b", "1/3", "2/3", 0.3594], ["C", "2b", "1/3", "2/3", 0.4844], ["C", "2b", "1/3", "2/3", 0.7346], ["C", "2b", "1/3", "2/3", 0.9221]], "relaxed_in": "r²SCAN", "starting_structure": "a calculated one from the Materials Project"}, "values": {"stable_charges": null, "transition_levels": null}, "ground_state": {"method": "r²SCAN", "program": "our DFT code", "energy_above_hull_meV_per_atom": 0, "magnetic_order": "none"}, "notes_on_the_results": {"notes": ["Charges from +1 to −1 were calculated, in a supercell of 288 atoms whose images lie 9.2 Å apart. There, at one mean-value k-point, away from Γ, VASP relaxed ten defect structures with PBEsol, and then, with r²SCAN, the best at each charge that the defect held. A relaxation stops, often at its first step in the second functional, once it is predicted to gain under 4 meV more in the first or 8 meV in the second, and that gain is counted. One that runs out of steps may have up to 50 meV left. The size correction (after Kumagai and Oba) uses a static permittivity of 9.8 to 10.3 by axis. Of three sites it is on the one that is lowest at a charge of −1, by 0.04 and 0.06 eV in PBEsol. Its other charges were started only there, and on another site its levels may differ. Of the eight sites that Si has, only three were calculated.", "VASP then ran DD-RSH-CAM on three of the defect's structures and on the perfect cell, with the atoms held. Those are the states that were stable in r²SCAN or might become so, and the hybrid hasn't tested any other charge. The valence-band top is the perfect cell's highest level, moved by r²SCAN's step from its k-point to the true top, and the gap of 3.1 eV is DD-RSH-CAM's by our DFT code. DD-RSH-CAM's share of exact exchange falls from 100% at short range to 15% at long range, which is the inverse of the crystal's electronic permittivity, and is half way between at 0.3 Å.", "Its levels in DD-RSH-CAM aren't settled, since the exact exchange reaches too far for a supercell of this shape.", "Counting from the valence-band top, the study from r²SCAN's energies, in HSE06's gap of 2.9 eV, has (0/−1) at 0.60 eV. That puts (0/−1) 2.27 eV below HSE06's conduction-band bottom. Not all of that study's levels are settled.", "These further numbers aren't settled. By DD-RSH-CAM's own states, at +1, 0 and −1, (+1/0) lies 0.14 eV above the valence-band top, and (0/−1) lies 0.71 eV above the valence-band top. The energy of so spread a hole depends on the cell. At its one k-point, the perfect crystal's highest filled level lies 0.21 eV below the valence-band top, and the hole gains up to 0.19 eV by exchange with itself.", "The remaining notes are on the crystal's structure and ground state.", "One structure of this formula that might lie lower, SiC (a second form in space group R3m, with 98 atoms in its primitive cell), went uncalculated, so the energy above the hull may be too low."]}, "run_times": {"this_property": ["Our DFT code, r²SCAN DFPT permittivity and Born charges with their ground state (32 atoms, 64 k-points, further k-points of its own for the field's response): 43 s on 16 vCPUs (AMD EPYC).", "Our DFT code, RPA@r²SCAN dielectric matrix at one q-point with its ground state (32 atoms, 9 k-points, 1,379 empty bands, 150 eV screening cutoff): 1.9 min on 16 vCPUs (AMD EPYC).", "Our DFT code, DD-RSH-CAM single point (32 atoms, 64 k-points): 1.8 min on 16 vCPUs (AMD EPYC).", "Our DFT code, r²SCAN single point (32 atoms, 64 k-points): 8 s on 4 vCPUs (AMD EPYC).", "Our DFT code, HSE06 single point (32 atoms, 64 k-points): 62 s on 16 vCPUs (AMD EPYC).", "Our DFT code, r²SCAN single point with band energies (32 atoms, 100 k-points, bands at 4 k-points): 11 s on 4 vCPUs (AMD EPYC).", "Our DFT code, r²SCAN DFPT Γ-point phonons, permittivity and Born charges with their ground state (32 atoms, 64 k-points, further k-points of its own for the field's response): 94 s on 16 vCPUs (AMD EPYC).", "pydefect, finite-size charge corrections, 13 runs: 3 to 13 s each on 4 vCPUs, summing to 76 s.", "Its runs, timed or not, include those on the perfect crystal, and the semilocal search for the defect's structures."]}}